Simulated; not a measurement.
{"formula": "Li2CrHfS4", "space_group": "P2/m", "property": "band gap", "method": {"name": "HSE06, without phonons or spin–orbit coupling", "program": "dft", "known_error": "In our tests on 44 magnetic insulators of 3d metals, HSE06 missed the measured gap, mostly an edge of absorption, by 0.7 eV on average, and was usually too wide."}, "notes": ["Whether the gap is direct is judged in the zone of the magnetic cell, which is twice as large as the crystal's primitive cell and folds its bands.", "HSE06 can open a false gap in a magnetic chalcogenide, pnictide or intermetallic compound of V, Cr, Fe, Co or Ni that is really a metal, or make a real gap far too wide: in one of our tests three times the measured one.", "The remaining notes are on the crystal's structure and ground state.", "Without a U, r²SCAN can turn an insulating sulfide or selenide with moments into a metal, as r²SCAN did GaV₄S₈ in our tests, though most such metals had no gap in HSE06 either.", "r²SCAN can give a metal moments that are too large, or that the real one lacks, and can choose the wrong order.", "r²SCAN puts the magnetic metals Cr, Fe and Co too low in energy beside many of their compounds, so this crystal's energy above the hull may be too high."], "values": {"band_gap_eV": 0.54, "gap_type": "direct", "least_direct_gap_eV": 0.54}, "structure": {"cell": {"a": 6.368, "b": 3.587, "c": 6.487, "beta": 110.51}, "sites": [["Li", "1a", 0, 0, 0], ["Li", "1e", 0.5, 0.5, 0], ["Cr", "1f", 0, 0.5, 0.5], ["Hf", "1g", 0.5, 0, 0.5], ["S", "2m", 0.2388, 0, 0.7248], ["S", "2n", 0.2628, 0.5, 0.2482]], "relaxed_in": "r²SCAN", "starting_structure": "a calculated one from the Alexandria database"}, "ground_state": {"method": "r²SCAN", "program": "dft", "energy_above_hull_meV_per_atom": 33, "band_gap_eV": 0.0, "band_gap_with_spin_orbit_eV": 0.0, "magnetic_order": "antiferromagnetic"}, "notes_on_the_results": {"notes": ["The structure was relaxed as a metal's, since r²SCAN leaves it no gap."]}, "run_times": {"this_property": ["HSE06 single point with band energies, 3 runs (16 atoms, 60 k-points, spin-polarised): from 63 s to 81 s (both of those: bands at 7 k-points) on 16 vCPUs (Intel Xeon), summing to 3.6 min.", "PBEsol+U single point, 2 runs (16 atoms, 2×2×2 k-mesh, spin-polarised): 7 to 18 s each on 4 vCPUs (Intel Xeon).", "PBEsol+U search for the lowest filling of the orbitals (16 atoms, 2×2×2 k-mesh, spin-polarised, light settings): 39 s on 4 vCPUs (Intel Xeon).", "Together these used 62 vCPU-minutes."]}}